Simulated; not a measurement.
{"formula": "Sr3Pd3Sn", "space_group": "Cmcm", "property": "orbital make-up of the electronic states", "method": {"name": "r²SCAN, with Löwdin's projections of the states", "program": "our DFT code", "known_error": "In our tests on 61 crystals, our DFT code and VASP agreed within 0.05 eV on a centre and 1 point on a share nine times in ten, but another choice of orbitals often changes a share by 10 to 60% of itself, and typically moves a centre by 0.1 eV, or by 0.3 for an early metal's d and 0.7 for a metal's p."}, "notes": ["Our DFT code projects the states on free atoms' orbitals, made orthogonal by Löwdin's method, and our own script averages over energy, so counts and shares are approximate.", "A shell's centre is the mean energy of the middle 80% of its filled states, over all its element's atoms, and its marks are the means around their 10% and 90% points. Its count includes its share of the bonds, so a formally empty shell has one too.", "Energies are from the Fermi level, and states are counted down to −12 eV, or −17 for Sn 5s and Sn 5p. A shell may have gaps between its marks, so its centre is a mean and needn't be a level. Weight in a distant band can pull a mark far out, and the centre too.", "Densities of states are of both spins, and are converged to about 5%, except beside narrow peaks and in dips. Those at the Fermi level are averaged over about 0.1 eV, so beside a steep edge they take in its tail.", "The rest of the states lies in shells that aren't named, such as most elements' outer s, or in no orbital, as between the atoms. Most metals' empty p shells aren't projected on, so their neighbours' counts and shares take in part of that weight.", "The empty d shell of Sr is projected on for the shares, and not for the counts.", "The d shell of Sr is wide enough to take in part of the neighbours' states, so its weight at the Fermi level can be too high.", "These states are calculated without spin–orbit coupling, which would split Sn 5p."], "values": {"filled_shells": {"Pd 4d": {"electrons_per_atom": 9.6, "centre_eV": -2.81, "lower_mark_eV": -3.7, "upper_mark_eV": -1.8}, "Sn 5s": {"electrons_per_atom": 1.6, "centre_eV": -7.36, "lower_mark_eV": -8.2, "upper_mark_eV": -1.9}, "Sn 5p": {"electrons_per_atom": 3.4, "centre_eV": -2.32, "lower_mark_eV": -4.3, "upper_mark_eV": -0.3}}, "states_at_the_fermi_level_per_eV_per_atom": 0.5, "mean_states_per_eV_per_atom_in_ranges_from_the_fermi_level": {"−1.5 to 0 eV": 0.46, "−0.3 to 0 eV": 0.53, "0 to 0.3 eV": 0.53, "0 to 1.5 eV": 0.56}, "shares_at_the_fermi_level_percent": {"Sr 4d": 39, "Pd 4d": 20, "Sn 5p": 17, "Sn 5s": 2, "the rest": 22}, "states_at_the_fermi_level_per_eV_per_atom_of_its_element": {"Sr 4d": 0.46, "Pd 4d": 0.23, "Sn 5s": 0.062, "Sn 5p": 0.61}}, "structure": {"cell": {"a": 4.456, "b": 11.31, "c": 14.643}, "sites": [["Sr", "4c", 0, 0.0054, 0.25], ["Sr", "8f", 0, 0.2862, 0.1035], ["Pd", "4c", 0, 0.7039, 0.25], ["Pd", "8f", 0, 0.4258, 0.5909], ["Sn", "4a", 0, 0, 0]], "relaxed_in": "r²SCAN", "starting_structure": "a calculated one from the Alexandria database"}, "ground_state": {"method": "r²SCAN", "program": "our DFT code", "energy_above_hull_meV_per_atom": 47, "magnetic_order": "none"}, "notes_on_the_results": {"notes": ["Within 1.5 eV of the Fermi level the density of states, per eV and atom and averaged over about 0.1 eV, is highest (0.81) at the upper end of that range. Within 1.5 eV of the Fermi level it is lowest (0.31) at −1.30 eV."]}, "run_times": {"this_property": ["Our DFT code, r²SCAN single point with density of states, 2 runs (14 atoms, 243 k-points, 1,280-point k-mesh for the density of states): 64 to 65 s each on 16 vCPUs (AMD EPYC).", "Of these, the runs added for the analysis of the shells (methods run: r²SCAN) used 17 vCPU-minutes.", "Of these, the runs added for the analysis of the Fermi level (methods run: r²SCAN) used 17 vCPU-minutes.", "A calculation may also rest on runs that weren't added for it."]}}